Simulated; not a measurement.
{"title": "Cl₂ breaking the Si–O back bond of (*O)₂SiF₂, on amorphous SiO₂ with 1.4 free OH per nm² (after 1 HF), at site 2", "sort": "cleavage of a back bond", "process": "chemical etching, by neutral molecules or atoms in a vacuum, with no ions, light or solvent", "equation": "(*O)₂SiF₂ + Cl₂(g) → (*O)SiClF₂ + *OCl", "notation": "A star marks an atom that is bound to the rest of the solid, a dot a dangling bond, and (g) one molecule or atom in the gas.", "surface": "amorphous SiO₂ with 1.4 free OH per nm². On the reacting Si atom, F took the place of OH. The surface had already been through (*O)₃SiF + HF(g) → (*O)₂SiF₂ + *OH. Each earlier step gave the lowest such product that a search found, whatever its barrier. The values are those of this slab's site 2 alone, and a glass's other sites can differ widely, even with the same formula.", "molecules": ["Cl₂, chlorine"], "series": [{"series": "A molecule breaks one of a surface atom's bonds (the proton's relay: none; the surface: amorphous SiO₂ with 1.4 free OH per nm²; the site: 2; the bond: to *O (a back bond); the atom's end groups: F₂; the atom's bonds to the solid: 2; the earlier steps: 1 × HF)", "what_changes": "the etchant", "here": "Cl₂"}, {"series": "A molecule breaks one of a surface atom's bonds (the etchant: Cl₂; the proton's relay: none; the atom's end groups: F₂; the atom's bonds to the solid: 2; the earlier steps: 1 × HF; the kind of bond: one to the solid)", "what_changes": "the surface and its site", "here": "amorphous SiO₂ with 1.4 free OH per nm²; site 2; (*O)₂SiF₂; bond to *O (a back bond)"}, {"series": "A molecule breaks one of a surface atom's bonds (the etchant: Cl₂; the proton's relay: none; the surface: amorphous SiO₂ with 1.4 free OH per nm²; the site: 2; the atom's end groups at first: F; the kind of bond: one to the solid; the earlier steps' gas: HF)", "what_changes": "the number of earlier steps on that atom", "here": "1, (*O)₂SiF₂, bond to *O (a back bond)"}], "method": {"slab": "The slab was cut from a glass that the learned potential PET-MAD-S 1.6 quenched from the melt, and that r²SCAN+rVV10 relaxed to zero stress. Its lower part is held, and the cut bonds there are capped with H or OH. That potential chose which silanols to condense, and annealed the top, and r²SCAN+rVV10 then chose among several forms. For this record DFT relaxed all but the 34 held atoms of the slab's 96 (Si₂₉H₈O₅₇F₂), in a periodic cell of 12.05 by 12.04 Å at 91° (1.45 nm²) that is 25 Å high. The cell's sides and the held atoms' places were set beforehand, with our DFT code, another plane-wave PAW code.", "dft": "Plane-wave PAW DFT in VASP 6.6.1, with a cutoff of 500 eV, the Γ point alone, Gaussian smearing of 0.01 eV and a dipole correction. Each gas is one molecule in a box, at the same cutoff. The PAW datasets are VASP's Cl_h, F_GW_new, H_GW, O_GW_new and Si, whose projectors are applied in real space on slabs. Structures were converged on r²SCAN+rVV10's own forces, to 0.03 eV/Å unless a doubt says otherwise, by our optimiser, in which a learned potential only chooses the next point. Each energy is then a single point from a fresh start, with its total moment held at a whole number. Where a closed shell on a slab had orbitals that polarise easily, or a narrow gap, a start with opposed moments was tried too, and a triplet if that won, if the gap was narrow or, in r²SCAN+rVV10, if one atom had filled and empty levels close together. A molecule with a small gap was tried at other total moments. Other methods began from r²SCAN+rVV10's moments, and on a slab kept an open shell's total. The lowest state is given, and that search can miss a lower one. The values in HSE06-D3(BJ), rev-vdW-DF2 and RPBE are such single points on r²SCAN+rVV10's structures, and not those methods' own minima or saddles. RPBE has no dispersion term, so can put a state that dispersion binds, as it does a large adsorbed molecule, far too high. The values on a finer k-mesh are single points on the same structures. Short launches in RPBE start each run, seed its spins, and print the charges of r²SCAN+rVV10's orbitals, which they then hold still. Their energies and forces, of which VASP can warn, aren't used. HSE06's exact exchange is on VASP's coarser grid (PRECFOCK = Fast), which by an estimate puts about 1% of such cases off by 0.02 to 0.05 eV, or over 10% of a small value.", "search": "Paths were searched with the potential PET-MAD (PET-MAD-S 1.6, learned from r²SCAN without spin), with D3(BJ) added. From 2 choices of reacting atoms it relaxed 179 poses with the bonds half made, tried to climb from 26 of them to saddles, and drove the bonds from 16 other starts, and found 31 paths, repeats included. 3 of the lowest paths were then tried in DFT. The record gives one that runs downhill from the gas if there is one, and otherwise the lowest, preferring those without side reactions. Each saddle has a negative curvature in DFT, and was followed down on both sides. A lower path, or another reaction altogether, may exist. Any barrier between the gas and the path's start wasn't searched for in DFT. Beside those counts, a second search from 40 new starts, with another learned potential, offered DFT no further path. Paths that begin after some other reaction were refused. That was so for 6 of the first search's tries, so another reaction may come first. The lowest product was also sought by a second search, from new starts.", "clusters": "A value “on a cluster” is the slab's in HSE06-D3(BJ), plus the named method's less HSE06-D3(BJ)'s on H4Cl2F2O2Si2, which is cut from each structure around the reacting atoms, with H on its 4 cut bonds. A gas is its own cluster. Those runs are PySCF's, all-electron and scalar-relativistic (X2C), with density fitting and no counterpoise correction. The functionals are in x2c-TZVPPall with added diffuse functions, and the VV10 and rVV10 terms are evaluated on densities that were converged without them. CCSD(T) is on restricted Hartree–Fock orbitals in x2c-TZVPPall, with a frozen core, and without the empty natural orbitals that MP2 and HSE06 hardly fill. MP2 adds those orbitals and the step to x2c-QZVPPall with diffuse functions, without extrapolating. Whatever the cluster leaves out, such as most of a molecule's binding by dispersion, stays the hybrid's. As a test of the cut, the change from r²SCAN+rVV10 to HSE06-D3(BJ) in the barrier differs by 0.00 eV between cluster and slab, or 0% of that value. In six steps of deposition, ωB97M-V's values on a cluster lay a mean 0.07 eV (6%) from its values on the whole slab in our DFT code, mostly binding more, and 0.19 eV (25%) for one adsorption.", "zero_point_terms": "They are harmonic, from the vibrations of 8 atoms at and around the reacting bonds, with all the others held. DFT's are from central differences of 0.03 Å, which soften the turning of an X–H, so that a free H₂'s or HF's reads up to about 200i cm⁻¹. "}, "known_errors": ["Where 17 saddles from the same search were set against experiments, mostly for small molecules on silicon and metals, r²SCAN+rVV10's energy from the gas was off by 0.38 eV on average (70% of their mean size), and too low in 16. Against seven measured activation energies of eliminations from silanes, halodisilanes and germanes in the gas, r²SCAN+rVV10 with zero-point terms was off by 0.18 eV on average (8%), and missed our mark on the changes between like reactions (0.28 eV off, or about 100% of their mean size). On those molecules ωB97M-V (7%) and CCSD(T) (5%) met our marks. The highest step of one atom's removal didn't predict the measured activation energies of eight whole etches of Si and SiO₂, and missed our mark. Three of those, all by halogens or their atoms, had a stage for which no path to a stable product was found, and the other five were off by 0.8 eV on average (about 80%). These checks, and any counts of repeated searches, are from calculations in our DFT code, another code. The quickest 26 of 28 steps that were searched afresh in both codes had the same sort of outcome, though in one a search found only a part of the path. Their r²SCAN+rVV10 barriers and other energies differed by a mean 0.018 eV (under 2%), and by at most 0.05 eV but for two reaction energies (0.13 and 0.28 eV), whose searches probably found different products. The other 2 weren't compared.", "In a random 44 steps with a whole barrier, a harder search from another seed moved that by a mean 0.04 eV (3%), and lowered no highest saddle by over 0.05 eV, but in two it found only a barrier 0.3 or 0.5 eV (5 or 48%) higher. Of eight with a partial or stray path, it lowered one by 1.05 eV (75% of those barriers' mean). Of 11 with no barrier, it gave a saddle in one. ", "Energies are electronic ones, extrapolated to no smearing, with no zero-point, thermal or entropy terms and no spin–orbit coupling. They hold for this slab and coverage, and the slab's size wasn't varied for this case.", "A surface that earlier steps prepared may not be in its lowest form. "], "doubts": ["In this step both of the molecule's halves form new bonds. A step in which one atom is taken and the rest escapes as a radical wasn't searched, and may be easier.", "This is one patch of 1.5 nm² of one glass, whose sites differ from each other and from other patches'. It has strained small rings, and hollows about 5 Å deep. Its two silanols are a vicinal pair, with no hydrogen bond. One top Si is strongly flattened, and may be unusually reactive."], "reacting_bonds": {"mechanism_searched": "The reacting Si atom gains Cl, and the O atom from which it parts gains Cl.", "site_and_mechanism": "directly", "bonds_to_form": ["Si72–Cl97", "O60–Cl98"], "bonds_to_break": ["Cl97–Cl98", "Si72–O60"]}, "outcome": "One saddle was found on the path.", "values": [{"quantity": "barrier", "definition": "The energy of the saddle less that of the path's start.", "eV": {"r²SCAN+rVV10": 2.98, "CCSD(T) on a cluster": 3.63, "HSE06-D3(BJ)": 3.3, "rev-vdW-DF2": 2.78, "RPBE": 2.7, "ωB97M-V on a cluster": 3.65, "r²SCAN+rVV10 on a finer k-mesh": 2.98}, "agreement": "The slab's 3 methods with dispersion span 0.52 eV, or 17% of r²SCAN+rVV10's value.", "zero_point_term_to_add_eV": {"r²SCAN+rVV10": -0.02}}, {"quantity": "saddle's energy from the gas", "definition": "The energy of the saddle less that of the reactants apart. It's negative where the saddle lies below the gas's level.", "eV": {"r²SCAN+rVV10": 2.6, "CCSD(T) on a cluster": 3.24, "HSE06-D3(BJ)": 2.89, "rev-vdW-DF2": 2.42, "RPBE": 2.87, "ωB97M-V on a cluster": 3.26, "r²SCAN+rVV10 on a finer k-mesh": 2.6}, "agreement": "The slab's 3 methods with dispersion agree on the sign, and span 0.47 eV, or 18% of r²SCAN+rVV10's value. RPBE, without dispersion, has the same sign as r²SCAN+rVV10.", "zero_point_term_to_add_eV": {"r²SCAN+rVV10": 0.0}}, {"quantity": "reverse barrier", "definition": "The energy of the saddle less that of the path's end.", "eV": {"r²SCAN+rVV10": 1.32, "CCSD(T) on a cluster": 1.94, "HSE06-D3(BJ)": 1.68, "rev-vdW-DF2": 1.25, "RPBE": 1.56, "ωB97M-V on a cluster": 2.05, "r²SCAN+rVV10 on a finer k-mesh": 1.32}, "agreement": "The slab's 3 methods with dispersion span 0.43 eV, or 33% of r²SCAN+rVV10's value.", "zero_point_term_to_add_eV": {"r²SCAN+rVV10": 0.0}}, {"quantity": "largest rise", "definition": "Each method's own largest rise from one state to a later one, between the reactants and the products, among the states that it calculated. In r²SCAN+rVV10 it's from the path's start to the saddle.", "eV": {"r²SCAN+rVV10": 2.98, "CCSD(T) on a cluster": 3.63, "HSE06-D3(BJ)": 3.3, "rev-vdW-DF2": 2.78, "RPBE": 2.87, "ωB97M-V on a cluster": 3.65, "r²SCAN+rVV10 on a finer k-mesh": 2.98}, "agreement": "The slab's 3 methods with dispersion span 0.52 eV, or 17% of r²SCAN+rVV10's value.", "zero_point_term_to_add_eV": {"r²SCAN+rVV10": -0.02}}, {"quantity": "adsorption energy", "definition": "The energy of the path's start less that of the reactants apart. It's negative where the gas binds, before it reacts. Only places near the reacting sites were searched.", "eV": {"r²SCAN+rVV10": -0.38, "CCSD(T) on a cluster": -0.39, "HSE06-D3(BJ)": -0.4, "rev-vdW-DF2": -0.35, "RPBE": 0.17, "ωB97M-V on a cluster": -0.39, "r²SCAN+rVV10 on a finer k-mesh": -0.38}, "agreement": "The slab's 3 methods with dispersion agree on the sign, and span 0.05 eV, or 13% of r²SCAN+rVV10's value. RPBE, without dispersion, has the opposite sign to r²SCAN+rVV10.", "zero_point_term_to_add_eV": {"r²SCAN+rVV10": 0.02}}, {"quantity": "reaction energy", "definition": "The energy of the path's end less that of the reactants apart. It's negative where the step releases energy. The product is the minimum in which this path ends, and may not be the lowest.", "eV": {"r²SCAN+rVV10": 1.28, "CCSD(T) on a cluster": 1.3, "HSE06-D3(BJ)": 1.21, "rev-vdW-DF2": 1.18, "RPBE": 1.32, "ωB97M-V on a cluster": 1.21, "r²SCAN+rVV10 on a finer k-mesh": 1.27}, "agreement": "The slab's 3 methods with dispersion agree on the sign, and span 0.10 eV, or 8% of r²SCAN+rVV10's value. RPBE, without dispersion, has the same sign as r²SCAN+rVV10.", "zero_point_term_to_add_eV": {"r²SCAN+rVV10": 0.0}}, {"quantity": "reaction energy to the lowest product found", "definition": "The same equation's energy, to the lowest product of a separate search over sites and conformers, which a learned potential proposed and DFT relaxed. No path to that product was calculated. This case's series take this value. Its route or site: directly. In it O60 is bonded to Si46 and Cl98; Si72 is bonded to F94, F95, O70 and Cl97; Cl97 is bonded to Si72; Cl98 is bonded to O60. r²SCAN+rVV10 chose that product, and in RPBE the record's other one is lower.", "eV": {"r²SCAN+rVV10": 1.19, "HSE06-D3(BJ)": 1.18, "rev-vdW-DF2": 1.15, "r²SCAN+rVV10 on a finer k-mesh": 1.19}}], "rate_constants": {"about": "log₁₀ of rates in s⁻¹ over one saddle at one site, by harmonic transition-state theory. Each takes its method's energies, and r²SCAN+rVV10's quantum vibrations of the atoms that the zero-point terms cover, with those under 50 cm⁻¹ raised to that. The spread is that of the methods with dispersion. It isn't the whole error, since tunnelling, other paths, anharmonic motion and the other atoms' entropy are left out. None is given where a barrier is too low for the theory, or from a molecule that the method binds by under 3kT. They haven't been checked against measurements, and aren't rates of growth or etching.", "tables": [{"of": "From the gas over the saddle. It's for a free site and an ideal gas at 1 Torr, and holds while adsorbed molecules mostly desorb again. None is given where they would mostly fill the site.", "rates": [{"celsius": 25, "log10_per_second": {"r²SCAN+rVV10": -42.5, "CCSD(T) on a cluster": -53.3, "HSE06-D3(BJ)": -47.5, "rev-vdW-DF2": -39.5, "RPBE": -47.1, "ωB97M-V on a cluster": -53.6}, "spread_in_decades": 14.1}, {"celsius": 250, "log10_per_second": {"r²SCAN+rVV10": -23.4, "CCSD(T) on a cluster": -29.5, "HSE06-D3(BJ)": -26.2, "rev-vdW-DF2": -21.7, "RPBE": -26.0, "ωB97M-V on a cluster": -29.7}, "spread_in_decades": 8.0}, {"celsius": 600, "log10_per_second": {"r²SCAN+rVV10": -13.1, "CCSD(T) on a cluster": -16.8, "HSE06-D3(BJ)": -14.8, "rev-vdW-DF2": -12.0, "RPBE": -14.6, "ωB97M-V on a cluster": -16.9}, "spread_in_decades": 4.9}]}, {"of": "From the path's start over the saddle. The molecule can desorb instead, so this doesn't rank gases by how readily they react.", "rates": [{"celsius": 25, "log10_per_second": {"r²SCAN+rVV10": -38.5, "CCSD(T) on a cluster": -49.5, "HSE06-D3(BJ)": -43.9, "rev-vdW-DF2": -35.1, "RPBE": null, "ωB97M-V on a cluster": -49.8}, "spread_in_decades": 14.7}, {"celsius": 250, "log10_per_second": {"r²SCAN+rVV10": -17.0, "CCSD(T) on a cluster": -23.3, "HSE06-D3(BJ)": -20.1, "rev-vdW-DF2": -15.1, "RPBE": null, "ωB97M-V on a cluster": -23.5}, "spread_in_decades": 8.4}, {"celsius": 600, "log10_per_second": {"r²SCAN+rVV10": -5.6, "CCSD(T) on a cluster": -9.3, "HSE06-D3(BJ)": -7.4, "rev-vdW-DF2": -4.4, "RPBE": null, "ωB97M-V on a cluster": -9.4}, "spread_in_decades": 5.0}]}, {"of": "Backwards from the path's end over the saddle.", "rates": [{"celsius": 25, "log10_per_second": {"r²SCAN+rVV10": -10.8, "CCSD(T) on a cluster": -21.3, "HSE06-D3(BJ)": -16.9, "rev-vdW-DF2": -9.5, "RPBE": -14.7, "ωB97M-V on a cluster": -23.0}, "spread_in_decades": 13.5}, {"celsius": 250, "log10_per_second": {"r²SCAN+rVV10": -1.2, "CCSD(T) on a cluster": -7.2, "HSE06-D3(BJ)": -4.7, "rev-vdW-DF2": -0.5, "RPBE": -3.4, "ωB97M-V on a cluster": -8.2}, "spread_in_decades": 7.7}, {"celsius": 600, "log10_per_second": {"r²SCAN+rVV10": 3.9, "CCSD(T) on a cluster": 0.3, "HSE06-D3(BJ)": 1.8, "rev-vdW-DF2": 4.3, "RPBE": 2.6, "ωB97M-V on a cluster": -0.3}, "spread_in_decades": 4.6}]}]}, "states": {"about": "All of these are r²SCAN+rVV10's, unless a key names another method. An atom's number is its place in the cell, and a bonded neighbour is any atom within about 1.3 times the sum of the covalent radii, which at a saddle can be a mere contact. Energies count from the surface before the step, with any arriving gas far away. An imaginary wavenumber is from DFT's curvature along a direction that the optimiser's model gave, so its size is roughly a lower limit. A slab's gap and edges are those of the whole thin slab at its k-points, surface states and underside included, so they aren't the material's own. Where a molecule has no bound empty level, its LUMO is a state of its box. The dipole is the whole cell's, and is positive where its positive end is on top. Bader's charges are from VASP's smooth valence density, in basins that critic2 found, and in tests lay up to 0.23 e from those of our DFT code (about 6% of Si's, and 10% of H's). ", "in_order": [{"state": "the surface before the step", "is": "a minimum", "lengths_Å": {"Si72–O60": 1.59}, "bonded_neighbours_Å": {"O60": "Si72 1.59, Si46 1.61", "Si72": "F94 1.58, F95 1.58, O60 1.59, O70 1.60"}, "bader_charges_e": {"O60": -1.61, "Si72": 3.27}, "gap_eV": {"r²SCAN+rVV10": 5.88, "HSE06-D3(BJ)": 7.01}, "band_edges_from_the_vacuum_eV": {"r²SCAN+rVV10": {"highest_filled": -8.13, "lowest_empty": -2.26}, "HSE06-D3(BJ)": {"highest_filled": -9.08, "lowest_empty": -2.07}}, "dipole_e_Å": -0.67, "angles_deg": {"Si72–O60–Si46": 142}}, {"state": "the arriving gas", "is": "a molecule of Cl₂", "lengths_Å": {"Cl97–Cl98": 1.99}, "bonded_neighbours_Å": {"Cl97": "Cl98 1.99", "Cl98": "Cl97 1.99"}, "bader_charges_e": {"Cl97": 0.0, "Cl98": 0.0}, "homo_lumo_gap_eV": {"r²SCAN+rVV10": 3.5, "HSE06-D3(BJ)": 4.8}}, {"state": "the path's start", "is": "a minimum", "energy_eV": -0.38, "lengths_Å": {"Si72–Cl97": 6.04, "O60–Cl98": 4.26, "Cl97–Cl98": 1.99, "Si72–O60": 1.6}, "bonded_neighbours_Å": {"O60": "Si72 1.60, Si46 1.61", "Cl97": "Cl98 1.99", "Cl98": "Cl97 1.99"}, "bader_charges_e": {"O60": -1.62, "Si72": 3.27, "Cl97": 0.02, "Cl98": -0.01, "sum over the atoms from the gas": 0.01}, "gap_eV": {"r²SCAN+rVV10": 3.49, "HSE06-D3(BJ)": 4.83}, "dipole_e_Å": -0.62}, {"state": "the saddle", "is": "a saddle", "energy_eV": 2.6, "lengths_Å": {"Si72–Cl97": 2.82, "O60–Cl98": 1.89, "Cl97–Cl98": 2.29, "Si72–O60": 2.93}, "angles_deg": {"Cl98–Cl97–Si72": 48, "O60–Si72–Cl97": 93, "Cl97–Cl98–O60": 172, "Si72–O60–Cl98": 46}, "bonded_neighbours_Å": {"O60": "Si46 1.62, Cl98 1.89", "Si72": "F94 1.56, F95 1.58, O70 1.60, Cl98 2.12", "Cl97": "Cl98 2.29", "Cl98": "O60 1.89, Si72 2.12, Cl97 2.29"}, "bader_charges_e": {"O60": -1.16, "Si72": 3.2, "Cl97": -0.35, "Cl98": -0.05, "sum over the atoms from the gas": -0.4}, "gap_eV": {"r²SCAN+rVV10": 3.56, "HSE06-D3(BJ)": 4.67}, "dipole_e_Å": -0.49}, {"state": "the path's end", "is": "a minimum", "energy_eV": 1.28, "lengths_Å": {"Si72–Cl97": 2.0, "O60–Cl98": 1.68, "Cl97–Cl98": 3.57, "Si72–O60": 4.05}, "bonded_neighbours_Å": {"O60": "Si46 1.65, Cl98 1.68", "Cl97": "Si72 2.00", "Cl98": "O60 1.68"}, "bader_charges_e": {"O60": -1.05, "Si72": 3.2, "Cl97": -0.74, "Cl98": 0.25, "sum over the atoms from the gas": -0.49}, "gap_eV": {"r²SCAN+rVV10": 3.94, "HSE06-D3(BJ)": 5.43}, "dipole_e_Å": -0.68}]}, "structures": {"about": "Positions in Å of the reacting groups and the atoms that hold them, with the vacuum along +z. The minima and saddles are r²SCAN+rVV10's. The slab is periodic in its plane, so two bonded atoms may be printed a cell apart.", "the path's start": "Si46 7.75 7.11 11.95; O60 8.13 6.00 13.05; O70 9.84 6.87 14.98; Si72 8.67 5.84 14.55; F94 7.46 6.00 15.54; F95 9.28 4.39 14.70; Cl97 2.87 4.60 15.67; Cl98 4.44 4.41 14.46", "the saddle": "Si46 7.71 7.07 11.96; O60 7.96 5.86 13.02; O70 10.15 6.64 15.58; Si72 9.06 5.47 15.70; F94 9.02 4.86 17.14; F95 9.47 4.28 14.75; Cl97 6.94 6.86 16.94; Cl98 7.36 6.31 14.75", "the path's end": "Si46 7.70 7.12 11.94; O60 8.01 5.90 13.02; O70 10.02 6.77 15.42; Si72 9.14 7.07 16.72; F94 10.07 7.40 17.95; F95 8.35 5.76 17.13; Cl97 7.87 8.59 16.44; Cl98 6.99 5.83 14.36"}, "run_times": ["search for the lowest product with the learned potential PET-MAD and D3(BJ), 3 runs (96 to 98 atoms): 394 to 661 s each on 16 vCPUs (AMD EPYC, Intel Xeon).", "relaxations with the learned potential PET-MAD and D3(BJ) (96 atoms): 519 s on 8 vCPUs (AMD EPYC).", "search for the step's paths with the learned potential PET-MAD and D3(BJ) (98 atoms): 2,771 s on 16 vCPUs (Intel Xeon).", "starts for a second search with the learned potential PET-MAD and D3(BJ) (98 atoms): 443 s on 8 vCPUs (AMD EPYC).", "searches for saddles and their ends with a learned potential, and not DFT (98 atoms): 82 s on one shared H100.", "first guesses at the step's saddles with the learned potential PET-MAD and D3(BJ) (98 atoms): 343 s on 16 vCPUs (Intel Xeon).", "relaxations with a learned potential, and not DFT (98 atoms): 54 s on one shared H100.", "checks of the proposed structures with the learned potential PET-MAD and D3(BJ) (98 atoms): 28 s on 8 vCPUs (AMD EPYC).", "single points of a molecule or a capped cluster in HSE06-D3(BJ), ωB97M-V, r²SCAN+rVV10, in a triple-zeta basis, in PySCF, 5 runs (2 to 12 atoms): 11 to 140 s each on 8 vCPUs (AMD EPYC, Intel Xeon).", "CCSD(T) of a molecule or a capped cluster in a triple-zeta basis, with MP2 in a quadruple-zeta one, in PySCF, 2 runs (2 to 10 atoms): 8 to 139 s each on 8 vCPUs (AMD EPYC, Intel Xeon).", "CCSD(T) of a molecule or a capped cluster in a triple-zeta basis, with MP2 in a quadruple-zeta one, in PySCF, 3 runs (12 atoms): 364 to 469 s each on 16 vCPUs (AMD EPYC)."]}